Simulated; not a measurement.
{"formula": "CaCdP2O7", "space_group": "P-1", "property": "orbital make-up of the electronic states", "method": {"name": "r²SCAN, with Löwdin's projections of the states", "program": "our DFT code", "known_error": "In our tests on 61 crystals, our DFT code and VASP agreed within 0.05 eV on a centre and 1 point on a share nine times in ten, but another choice of orbitals often changes a share by 10 to 60% of itself, and typically moves a centre by 0.1 eV, or by 0.3 for an early metal's d and 0.7 for a metal's p."}, "notes": ["Our DFT code projects the states on free atoms' orbitals, made orthogonal by Löwdin's method, and our own script averages over energy, so counts and shares are approximate.", "A shell's centre is the mean energy of the middle 80% of its filled states, over all its element's atoms, and its marks are the means around their 10% and 90% points. Its count includes its share of the bonds, so a formally empty shell has one too.", "What a shell has below the lowest energy that is counted, as in the 2s bands of N, O and F, is left out, so its count can be short.", "In our tests against measurement (in arXiv:1505.05245 and arXiv:2007.11150), r²SCAN put the d states of Zn and Cd 1.6 to 3.2 eV too high.", "Energies are from the valence-band top, and states are counted down to −12 eV, or −17 for Cd 4d. A shell may have gaps between its marks, so its centre is a mean and needn't be a level. Weight in a distant band can pull a mark far out, and the centre too.", "The shares of the highest filled and the lowest empty state are means over any states that are degenerate with them. Those within 0.3 eV can differ, since a flatter band nearby can outweigh that state.", "The empty d shell of Ca is projected on for the shares, and not for the counts.", "The d shell of Ca is wide enough to take in part of the neighbours' states, so its weight in the filled states can be too high.", "The remaining notes are on the crystal's structure and ground state.", "The gap in r²SCAN is typically 20 to 30% too narrow, by our tests."], "caution": "Some of these results are doubtful; see the notes after them.", "structure": {"cell": {"a": 6.646, "b": 6.657, "c": 6.672, "alpha": 65.73, "beta": 84.23, "gamma": 87.61}, "sites": [["Ca", "2i", 0.1224, 0.3096, 0.2401], ["Cd", "2i", 0.3522, 0.7399, 0.3887], ["P", "2i", 0.1465, 0.2293, 0.7404], ["P", "2i", 0.3674, 0.8083, 0.8666], ["O", "2i", 0.0146, 0.8377, 0.3686], ["O", "2i", 0.0665, 0.3468, 0.8823], ["O", "2i", 0.2437, 0.7565, 0.7156], ["O", "2i", 0.2544, 0.0141, 0.9034], ["O", "2i", 0.3096, 0.3579, 0.5546], ["O", "2i", 0.3646, 0.6316, 0.1004], ["O", "2i", 0.421, 0.1082, 0.24]], "relaxed_in": "r²SCAN", "starting_structure": "a calculated one from the Materials Project"}, "values": {"filled_shells": {"Cd 4d": {"electrons_per_atom": 10.0, "centre_eV": -5.89, "lower_mark_eV": -6.8, "upper_mark_eV": -3.9}, "P 3p": {"electrons_per_atom": 1.1, "centre_eV": -5.15, "lower_mark_eV": -8.8, "upper_mark_eV": -2.5}, "O 2p": {"electrons_per_atom": 5.1, "centre_eV": -2.8, "lower_mark_eV": -6.5, "upper_mark_eV": -0.6}}, "shares_within_0.3_eV_of_the_valence_band_top_percent": {"O 2p": 95, "Cd 4d": 3, "Ca 3d": 1, "the rest": 1}, "shares_within_0.3_eV_of_the_conduction_band_bottom_percent": {"O 2p": 6, "P 3p": 2, "Ca 3d": 1, "the rest": 91}, "shares_of_the_highest_filled_state_percent": {"O 2p": 95, "Cd 4d": 3, "Ca 3d": 1, "the rest": 1}, "shares_of_the_lowest_empty_state_percent": {"O 2p": 4, "P 3p": 1, "Ca 3d": 1, "the rest": 93}}, "ground_state": {"method": "r²SCAN", "program": "our DFT code", "energy_above_hull_meV_per_atom": 0, "magnetic_order": "none"}, "notes_on_the_results": {"notes": ["The rest of the states lies in shells that aren't named, such as most elements' outer s, or in no orbital, as between the atoms. At the conduction-band bottom it is so large that the named shells are a poor description. Most metals' empty p shells aren't projected on, so their neighbours' counts and shares take in part of that weight."]}, "run_times": {"this_property": ["Our DFT code, r²SCAN single point with density of states, 2 runs (22 atoms, 4×4×4 k-mesh, 9×9×9 k-mesh for the density of states): 41 s to 2.2 min each on 16 vCPUs.", "Of these, the runs added for the analysis of the shells (methods run: r²SCAN) used 11 vCPU-minutes.", "Of these, the runs added for the analysis of the band edges (methods run: r²SCAN) used 36 vCPU-minutes.", "A calculation may also rest on runs that weren't added for it."]}}